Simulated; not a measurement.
{"formula": "YNiBi", "space_group": "F-43m", "property": "shifts of the vibrations at Γ with pressure", "method": {"name": "harmonic modes at Γ, from force constants by perturbation theory in r²SCAN, in cells with 1% less and more volume, with the shape and atoms relaxed", "program": "The DFT code, with our own scripts for the modes and their slopes", "known_error": "In our tests on 14 insulators without moments, half of 62 measured slopes, all under 10 cm⁻¹ per GPa, were met within 0.4, and nine in ten within 1.1."}, "notes": ["A Grüneisen parameter is −d ln ν/d ln V, and a slope is that times the frequency over the bulk modulus, both at zero pressure and 0 K.", "In our tests, two codes' Grüneisen parameters differed by up to 0.15 for lines above 170 cm⁻¹, and mostly by up to 0.4 for those from 90 to 150, and none under 90 was compared. For a line near 90 cm⁻¹ that pressure softens fast, they were −5.9 and −4.4.", "Polar modes are taken at their transverse frequencies.", "The vibrations are calculated without spin–orbit coupling, which can shift them with such heavy atoms.", "The remaining notes are on the crystal's structure and ground state.", "Without spin–orbit coupling, the gap in r²SCAN of a compound of Pb, Bi or Po can be far wider than the real one, as it is in PbTe and Bi₂Te₃."], "values": {"highest_mode_slope_cm-1_per_GPa": 4.0, "highest_mode_gruneisen_parameter": 1.93, "least_gruneisen_parameter_of_modes_from_50_cm-1": 1.9, "modes": [{"frequency_cm-1": 148, "symmetry": "T2", "allowed_in": "Raman and infrared", "gruneisen_parameter": 1.9, "slope_cm-1_per_GPa": 3.2, "kinetic_energy_and_motion": "Ni 43%, Bi 39%, Y 18%; stretches Ni–Bi"}, {"frequency_cm-1": 180, "symmetry": "T2", "allowed_in": "Raman and infrared", "gruneisen_parameter": 1.93, "slope_cm-1_per_GPa": 4.0, "kinetic_energy_and_motion": "Y 57%, Ni 41%"}], "bulk_modulus_GPa": 88}, "structure": {"cell": {"a": 6.449}, "sites": [["Y", "4a", 0, 0, 0], ["Ni", "4c", 0.25, 0.25, 0.25], ["Bi", "4b", 0.5, 0.5, 0.5]], "relaxed_in": "r²SCAN", "starting_structure": "a calculated one from the Materials Project"}, "ground_state": {"method": "r²SCAN", "program": "dft", "energy_above_hull_meV_per_atom": 0, "magnetic_order": "none"}, "notes_on_the_results": {"notes": ["A separate calculation of its harmonic spectrum, by frozen waves, found no imaginary mode at its own wavevectors."]}, "run_times": {"this_property": ["r²SCAN relaxation in a fixed cell, 3 runs (3 atoms, 8×8×8 k-mesh, 1 step): 6 to 7 s each on 4 vCPUs (AMD EPYC), summing to 19 s.", "r²SCAN DFPT Γ-point phonons with their ground state, 3 runs (3 atoms, 7×7×7 k-mesh): 12 to 13 s each on 4 vCPUs (AMD EPYC), summing to 37 s.", "Together these used 3.7 vCPU-minutes."]}}